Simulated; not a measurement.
{"formula": "VS", "space_group": "Cmcm", "property": "Raman spectrum", "method": {"name": "harmonic modes at Γ, from force constants by displacements in r²SCAN", "program": "The DFT code, with our own scripts for the modes and their symmetries", "known_error": "In our tests on 11 magnets with a gap, ten of them with a U, half of 62 measured Raman lines were met within 1.2%, and nine in ten within 3.8%."}, "notes": ["Scattering by magnons is left out.", "The remaining notes are on the crystal's structure and ground state.", "The crystal's structure is within 0.1 Å of space group P6_3/mmc.", "r²SCAN can choose the wrong magnetic order, or give one to a crystal that really has none."], "caution": "The crystal's structure or ground state is in some doubt; see the notes after the results.", "values": {"lines_allowed_by_symmetry": 3, "strongest_line_cm-1": null, "strongest_line_percent_of_area": null, "strongest_line_efficiency_1e-9_per_cm_per_sr": null, "total_efficiency_1e-9_per_cm_per_sr": null, "lines": [{"frequency_cm-1": 287, "symmetry": "B1g", "kinetic_energy_and_motion": "S 100%"}, {"frequency_cm-1": 292, "symmetry": "Ag", "kinetic_energy_and_motion": "S 100%"}, {"frequency_cm-1": 318, "symmetry": "B3g", "kinetic_energy_and_motion": "S 100%"}], "optical_modes_by_where_symmetry_allows_them": {"Raman": "Ag + B1g + B3g", "infrared": "2B1u + 2B2u + B3u", "neither Raman nor infrared": "Au"}}, "structure": {"cell": {"a": 3.483, "b": 6.154, "c": 5.848}, "sites": [["V", "4a", 0, 0, 0], ["S", "4c", 0, 0.3296, 0.25]], "relaxed_in": "r²SCAN", "starting_structure": "a measured one from the Crystallography Open Database"}, "ground_state": {"method": "r²SCAN", "program": "dft", "energy_above_hull_meV_per_atom": 0, "magnetic_order": "antiferromagnetic"}, "notes_on_the_results": {"notes": ["The lines' areas aren't calculated. The DFT code gives a magnet's only in a GGA, and in PBEsol without a U this one has no gap, or almost none.", "A separate calculation of its harmonic spectrum, by frozen waves, found no imaginary mode at its own wavevectors.", "The remaining notes are on the crystal's structure and ground state.", "Its volume ends 11% larger than in the measured structure from which it began, which is beyond the usual error.", "The crystal's relaxation began in space group Pnma with 8 atoms in the primitive cell, and ended within 0.03 Å of the higher symmetry of space group Cmcm.", "In its magnetic order, a distortion shifts atoms by up to 0.09 Å, which is averaged out in the structure that is given.", "Without a U, the gap in r²SCAN of a compound with moments on an open d shell can be several times too narrow."]}, "run_times": {"this_property": ["r²SCAN finite-difference Γ-point phonons with their ground state (16 atoms, 96 k-points, spin-polarised): 6.8 min on 16 vCPUs (AMD EPYC).", "PBEsol single point (16 atoms, 36 k-points, spin-polarised): 9 s on 4 vCPUs (AMD EPYC).", "Together these used 1.8 vCPU-hours."]}}